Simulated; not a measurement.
{"formula": "LiSi2BO6", "space_group": "P2_1", "property": "spin–orbit splittings at the band edges", "method": {"name": "r²SCAN with spin–orbit coupling", "program": "dft", "known_error": "In our tests on 11 semiconductors with no atom heavier than tellurium, r²SCAN's split-off energies were typically 5% under the measured ones (in Carrier and Wei, arXiv:cond-mat/0403409), while its gaps are usually too narrow, and its spin splittings have had only one test against measurement (Sakano et al., arXiv:1205.3005)."}, "notes": ["The bands, and so the gap, were made self-consistent with spin–orbit coupling, with no atom moved.", "Coordinates of k are in the reciprocal axes of the conventional cell.", "The remaining notes are on the crystal's structure and ground state.", "The gap in r²SCAN is typically 20 to 30% too narrow, by our tests."], "values": {"r²SCAN_gap_without_the_coupling_eV": 6.4, "r²SCAN_gap_with_the_coupling_eV": 6.4, "valence_top_at": "near k = (0.08, 0, −0.42)", "conduction_bottom_at": "Γ", "valence_spin_splitting_meV": 0, "conduction_spin_splitting_meV": 0, "conduction_spin_splitting_coefficient_α_eV_Å": "under 0.05"}, "structure": {"cell": {"a": 5.013, "b": 13.117, "c": 13.343, "beta": 90.03}, "sites": [["Li", "2a", 0.0875, 0, 0.0269], ["Li", "2a", 0.1622, 0.2813, 0.2271], ["Li", "2a", 0.3509, 0.787, 0.2914], ["Li", "2a", 0.3976, 0.5128, 0.4612], ["Si", "2a", 0.0017, 0.0744, 0.7314], ["Si", "2a", 0.065, 0.485, 0.6666], ["Si", "2a", 0.1687, 0.7147, 0.9768], ["Si", "2a", 0.2379, 0.2194, 0.518], ["Si", "2a", 0.2696, 0.8072, 0.5825], ["Si", "2a", 0.3216, 0.3038, 0.9168], ["Si", "2a", 0.4237, 0.0725, 0.228], ["Si", "2a", 0.4926, 0.4846, 0.1675], ["B", "2a", 0.1017, 0.01, 0.5376], ["B", "2a", 0.1491, 0.2822, 0.7132], ["B", "2a", 0.3362, 0.779, 0.7885], ["B", "2a", 0.4138, 0.5097, 0.9617], ["O", "2a", 0.0255, 0.8722, 0.2967], ["O", "2a", 0.0381, 0.6968, 0.2755], ["O", "2a", 0.0693, 0.7455, 0.509], ["O", "2a", 0.0823, 0.495, 0.5461], ["O", "2a", 0.077, 0.5223, 0.3752], ["O", "2a", 0.1139, 0.224, 0.9658], ["O", "2a", 0.1399, 0.0667, 0.2856], ["O", "2a", 0.1376, 0.7695, 0.8682], ["O", "2a", 0.1739, 0.7911, 0.697], ["O", "2a", 0.194, 0.5292, 0.1833], ["O", "2a", 0.2228, 0.5943, 0.9644], ["O", "2a", 0.2405, 0.4186, 0.9505], ["O", "2a", 0.2805, 0.0976, 0.5238], ["O", "2a", 0.2886, 0.9253, 0.5499], ["O", "2a", 0.3064, 0.0471, 0.76], ["O", "2a", 0.323, 0.2711, 0.624], ["O", "2a", 0.3365, 0.2911, 0.7964], ["O", "2a", 0.3616, 0.5112, 0.7055], ["O", "2a", 0.3903, 0.0185, 0.1194], ["O", "2a", 0.3846, 0.7753, 0.0432], ["O", "2a", 0.4201, 0.0025, 0.9477], ["O", "2a", 0.4304, 0.2629, 0.4306], ["O", "2a", 0.48, 0.3657, 0.1983], ["O", "2a", 0.4816, 0.1921, 0.2162]], "relaxed_in": "r²SCAN", "starting_structure": "a measured one from the Crystallography Open Database"}, "ground_state": {"method": "r²SCAN", "program": "dft", "energy_above_hull_meV_per_atom": 1, "magnetic_order": "none"}, "notes_on_the_results": {"notes": ["Without the coupling, neither edge is a threefold level that lies clear of the other bands, so no split-off energy is given.", "Spins at the valence edge: the band's two branches lie within 1 meV of each other. The edge lies 0.112 Å⁻¹ from the zone-boundary point k = (0, 0, 0.5), where time reversal makes them meet, and 10 meV higher than the band there. That is more than the splitting, so the edge has been moved by something else, and no linear coefficient describes it.", "Spins at the conduction edge: the band's two branches lie within 1 meV of each other. Near Γ they have no splitting that is linear in k, or one with a coefficient under 0.05 eV Å."]}, "run_times": {"this_property": ["r²SCAN+SOC single point with band energies (80 atoms, 12 k-points, with a search for the band edges over many further k-points): 8.8 min on 16 vCPUs (AMD EPYC)."]}}